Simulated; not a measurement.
{"formula": "C9H10ClNO3S", "space_group": "P-1", "property": "effective masses", "method": {"name": "r²SCAN+rVV10 without spin–orbit coupling or phonons, as the bare bands' conductivity masses, averaged over each edge's carriers at 300 K", "program": "The DFT code and BoltzTraP2 26.3.1"}, "notes": ["A carrier's mass is the harmonic mean over directions.", "The distance to the next band is the least at one k-point, among the states within 0.1 eV of the edge.", "Values are capped at 50 mₑ. A heavier mass is only rough, and the interpolation's noise can make it far too light.", "Coordinates of k are in the reciprocal axes of the conventional cell.", "The remaining notes are on the crystal's structure and ground state.", "In a crystal of molecules, the gap in r²SCAN+rVV10 was typically 35 to 45% narrower than by G₀W₀ in our tests."], "values": {"electron_mass_mₑ": 4.9, "electron_masses_by_direction_mₑ": {"at 16° from [011]": 2.5, "at 4° from [01−1]": 4.9, "at 2° from the normal to the bc plane": "over 50"}, "electron_density_of_states_mass_mₑ": 5.9, "effective_density_of_conduction_states_at_300_K_per_cm3": 3.6e+20, "conduction_bottom_at": "zone-boundary point k = (−0.5, 0.5, 0.5)", "distance_to_the_next_conduction_band_eV": 0.19, "hole_mass_mₑ": 5.9, "hole_masses_by_direction_mₑ": {"along b": 2.2, "at 6° from c": 22, "at 5° from the normal to the bc plane": "over 50"}, "hole_density_of_states_mass_mₑ": 8.1, "effective_density_of_valence_states_at_300_K_per_cm3": 5.7e+20, "valence_top_at": "zone-boundary point k = (0, 0.5, −0.5)", "distance_to_the_next_valence_band_eV": 0.21}, "structure": {"cell": {"a": 7.267, "b": 7.343, "c": 10.415, "alpha": 92.82, "beta": 109.84, "gamma": 103.5}, "sites": [["C", "2i", -0.0069, 0.229, 0.4577], ["C", "2i", 0.0125, 0.3607, 0.6791], ["C", "2i", 0.1084, 0.3245, 0.5888], ["C", "2i", 0.1993, 0.6967, 0.3581], ["C", "2i", 0.2171, 0.8276, 0.5829], ["C", "2i", 0.2741, 0.1831, 0.9431], ["C", "2i", 0.3102, 0.7897, 0.4921], ["C", "2i", 0.3115, 0.6646, 0.2658], ["C", "2i", 0.2988, 0.0547, 0.0529], ["H", "2i", 0.0663, 0.1989, 0.3873], ["H", "2i", 0.1295, 0.3448, 0.0272], ["H", "2i", 0.2342, 0.6824, 0.1594], ["H", "2i", 0.2182, 0.9105, 0.0025], ["H", "2i", 0.272, 0.3723, 0.6231], ["H", "2i", 0.3076, 0.9028, 0.6853], ["H", "2i", 0.3314, 0.5214, 0.2639], ["H", "2i", 0.4615, 0.764, 0.3027], ["H", "2i", 0.4743, 0.8344, 0.525], ["H", "2i", 0.4596, 0.0635, 0.1005], ["O", "2i", 0.0746, 0.6104, 0.8904], ["O", "2i", 0.3345, 0.1536, 0.8505], ["O", "2i", 0.3705, 0.5639, 0.8398], ["N", "2i", 0.1838, 0.3249, 0.9508], ["S", "2i", 0.1719, 0.4863, 0.842], ["Cl", "2i", 0.2092, 0.1037, 0.1873]], "relaxed_in": "r²SCAN+rVV10", "starting_structure": "a measured one from the Crystallography Open Database"}, "ground_state": {"method": "r²SCAN+rVV10", "program": "dft", "energy_above_hull_meV_per_atom": 267, "magnetic_order": "none"}, "notes_on_the_results": {"notes": ["Electrons, whose edge lies at the zone-boundary point k = (−0.5, 0.5, 0.5): 2.51 mₑ at 16° from [011], 4.92 at 4° from [01−1] and 120 at 2° from the normal to the bc plane, with a harmonic mean of 4.92. Their density-of-states mass, with all bands and valleys, is 5.91 mₑ. At the edge's own wavevector, the next band lies 0.42 eV higher. Among the states within 0.1 eV of the edge, that vertical distance falls to about 0.19 eV.", "The valence band comes within 0.02 eV of its top at the zone-boundary point k = (−0.5, 0.5, 0.5) too.", "Holes, whose edge lies at the zone-boundary point k = (0, 0.5, −0.5): 2.20 mₑ along b, 21.5 at 6° from c and 140 at 5° from the normal to the bc plane, with a harmonic mean of 5.90. Their band comes within 0.02 eV of that edge at the zone-boundary point k = (−0.5, 0.5, 0.5), where the gap counts as direct. Their density-of-states mass, with all bands and valleys, is 8.06 mₑ. At the edge's own wavevector, the next band lies 0.35 eV lower. Among the states within 0.1 eV of the edge, that vertical distance falls to about 0.21 eV.", "The remaining notes are on the crystal's structure and ground state.", "Its volume ends 6% smaller than in the measured structure from which it began. The calculation leaves out thermal and zero-point expansion."], "on_the_method": {"known_error": "We have no test on crystals of molecules or on bands as narrow as its electrons' and holes', whose masses depend strongly on the functional, and whose real carriers often hop as small polarons."}}, "run_times": {"this_property": ["r²SCAN+rVV10 single point with band energies, 5 runs (50 atoms, 18 k-points): from 13 s (bands at 62 k-points) to 38 s (bands at 320 k-points) on 16 vCPUs (AMD EPYC), summing to 2.0 min.", "BoltzTraP2, band interpolation and Boltzmann transport (50 atoms, 6 bands, 358 irreducible k-points): 5 s on 4 vCPUs (AMD EPYC).", "Together these used 33 vCPU-minutes."]}}